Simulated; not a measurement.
{"formula": "W2MoTe2S4", "space_group": "P-6m2", "property": "refractive index and optical absorption", "method": {"name": "r²SCAN+rVV10 by independent particles, moved to HSE06's gap, without excitons, local fields, phonons or spin–orbit coupling", "program": "dft", "known_error": "In our tests on 54 crystals with direct gaps over 1.2 eV, it missed the refractive index measured below the gap by 3% on average, while Abbe numbers were about a quarter too high, and absorption near the edge was often only half the measured."}, "notes": ["Local fields would lower the index and the absorption most for light polarised perpendicular to its layers. In our tests on four layered semiconductors, that index less the one within the layers was 0.2 to 0.6 too high, so a large birefringence may be half the real one, and a small one many times too small or of the wrong sign. If p, d or f levels of W and Te form a band edge, spin–orbit coupling mixes them, which can brighten a weak or forbidden transition, though not one that parity forbids, and can shrink the spread between polarisations."], "caution": "Some of these results are doubtful; see the notes after them.", "values": {"refractive_index_at_long_wavelengths": 3.69, "electronic_permittivity": 13.6, "refractive_index_at_589_nm": 4.22, "refractive_index_at_589_nm_by_polarisation": {"across c": 4.57, "along c": 3.44}, "birefringence_at_long_wavelengths": 0.906, "birefringence_at_589_nm": 1.128, "abbe_number": null, "onset_of_direct_absorption_at_1_per_μm_eV": 1.2, "onset_above_band_gap_eV": 1.02, "onset_of_direct_absorption_at_10_per_μm_eV": 1.29, "direct_absorption_at_589_nm_per_μm": 19, "efficiency_of_an_ideal_solar_cell_0.5_μm_thick_by_direct_absorption_percent": 0.4}, "structure": {"cell": {"a": 3.275, "c": 20.287}, "sites": [["W", "2g", 0, 0, 0.3333], ["Mo", "1c", "1/3", "2/3", 0], ["Te", "2g", 0, 0, 0.0938], ["S", "2h", "1/3", "2/3", 0.2579], ["S", "2h", "1/3", "2/3", 0.4086]], "relaxed_in": "r²SCAN+rVV10", "starting_structure": "a calculated one from the Alexandria database"}, "ground_state": {"method": "r²SCAN+rVV10", "program": "dft", "energy_above_hull_meV_per_atom": 87, "magnetic_order": "none"}, "notes_on_the_results": {"notes": ["Every transition is moved up by 0.19 eV, which makes the least direct gap 0.68 eV, as in HSE06. The band gap in HSE06 is 0.18 eV, and without phonons nothing is absorbed between the two.", "The transition across r²SCAN+rVV10's least direct gap, at H, is forbidden or nearly so: its Kane energy 2|p|²/m is under 0.01 eV. The first transition at that point whose mean Kane energy is 1 eV or more lies 1.17 eV higher.", "Direct absorption that is under 1 per μm, but can still matter in a thick piece, begins at the least direct gap of 0.68 eV.", "Some polarisation reaches 1 per μm at 1.19 eV, and at 1.53 eV all of them do, a spread of 0.34 eV. By axis, it is first reached at 1.19 eV across c and 1.53 eV along c.", "Up to 8 eV, the mean ε₂, smoothed by 0.1 eV, has peaks of 8.8 at 2.2 eV, 15 at 3.6 eV and 13 at 5.1 eV.", "Light of 589 nm lies above the direct gap, so the index there is the real part of a complex one, which we haven't tested and which can change fast with the wavelength. The mean index rises by 0.0785 from 656 to 486 nm, for an Abbe number of 41.5, which doesn't count, since the crystal absorbs at or near those wavelengths.", "Sunlight (AM1.5G) offers 69.0 mA/cm² above the band gap of 0.18 eV, of which a film 500 nm thick on a mirror, with no reflection at its front, absorbs 41.0 by direct transitions. With only the radiative loss of a perfect absorber with that gap, a film's efficiency would be 0.4%. With so indirect a gap a real film also absorbs with a phonon's help, as silicon does, and could be far more efficient.", "Spin–orbit coupling, which is left out, narrows the least direct gap by 0.18 eV, and may move the onsets by as much. A solar cell's efficiency could be far from this one.", "The onsets share the error of HSE06's gap. In our tests on 27 semiconductors to which it gave under 1 eV, HSE06 missed the measured gap by 0.2 eV on average.", "The remaining notes are on the crystal's structure and ground state.", "In r²SCAN+rVV10, a gap as narrow as this crystal's is often half the real one, or less.", "Spin–orbit coupling takes the ground state's density of states at the Fermi level from 0.00 to 0.03 per eV per atom."]}, "run_times": {"this_property": ["HSE06 single point with band energies, 2 runs (9 atoms, 128 k-points, bands at 3 k-points): 19 to 27 s each on 16 vCPUs (AMD EPYC).", "HSE06 single point (9 atoms, 128 k-points): 17 s on 16 vCPUs (AMD EPYC).", "r²SCAN+rVV10 single point with independent-particle optics (9 atoms, 507 k-points, 101 bands, k·p interpolation between the k-points): 94 s on 4 vCPUs (Intel Xeon).", "r²SCAN+rVV10 single point with independent-particle optics (9 atoms, 507 k-points, 1 k-point for the optics, 27 empty bands): 55 s on 4 vCPUs (Intel Xeon).", "Together these used 27 vCPU-minutes."]}}